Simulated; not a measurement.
{"formula": "Sr2Au3Al4Sb", "space_group": "P-4m2", "property": "Mössbauer parameters", "of": {"nucleus": "121Sb"}, "method": {"name": "r²SCAN", "program": "dft", "known_error": "In our tests its isomer shifts missed 16 measured ones by 0.5 mm/s on average, and its quadrupole couplings missed 83 measured ones of various elements, three of them Sb's, by 10% in the median."}, "notes": ["The parameters are for atoms at rest. Velocities are for the γ ray of 37.13 keV. The coupling is eQVzz, for the ground level's tabulated quadrupole moment Q of −543 mb (Stone, IAEA, INDC(NDS)-0833, 2021).", "The isomer shift is against InSb, from the density at the nucleus by a straight line that is fitted to the measured shifts of 16 sites. In our tests that line put InSb itself at +0.47 mm/s, and not at zero. How well it ranks similar crystals hasn't been tested.", "Spin–orbit coupling is left out, which can move the gradients at and beside Au and Sb. In our tests it moved some heavy elements' by next to nothing, and Bi's in Bi₂Se₃ by over half."], "structure": {"cell": {"a": 4.528, "c": 10.797}, "sites": [["Sr", "2g", 0, 0.5, 0.2561], ["Au", "1a", 0, 0, 0], ["Au", "2g", 0, 0.5, 0.6223], ["Al", "1c", 0.5, 0.5, 0.5], ["Al", "1d", 0, 0, 0.5], ["Al", "2g", 0, 0.5, 0.8547], ["Sb", "1b", 0.5, 0.5, 0]], "relaxed_in": "r²SCAN", "starting_structure": "a calculated one from the Alexandria database"}, "values": {"sites": {"Sb": {"isomer_shift_mm_per_s": -0.83, "quadrupole_coupling_mm_per_s": 8.94, "Vzz_1e21_V_per_m2": -20.4, "asymmetry": 0, "Vzz_axis": "along c"}}}, "ground_state": {"method": "r²SCAN", "program": "dft", "energy_above_hull_meV_per_atom": 127, "magnetic_order": "none"}, "notes_on_the_results": {"notes": ["By Löwdin's projections, Sb's valence shell holds 1.48 s and 3.39 p electrons, of which the p orbital along the axis of Vzz holds 1.22 electrons, and the two across it 1.09 each on average. These counts move charge from anions to cations, so they compare only between sites with like neighbours, and to about 0.03 electron. In our tests an imbalance of under 0.2 electron followed the gradient poorly. In a few test crystals an s electron was worth about −19 mm/s of shift, and a p electron +1."]}, "run_times": {"this_property": ["r²SCAN single point with electric field gradients (10 atoms, 1,800 k-points): 17 s on 16 vCPUs (AMD EPYC).", "r²SCAN single point with electric field gradients (10 atoms, 784 k-points): 50 s on 4 vCPUs (Intel Xeon).", "r²SCAN single point (10 atoms, 384 k-points): 41 s on 4 vCPUs (Intel Xeon).", "Together these used 11 vCPU-minutes."]}}